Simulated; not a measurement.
{"formula": "Ti6AlBi", "space_group": "Amm2", "property": "core-level shift in X-ray photoemission", "of": {"line": "Al 2p", "reference": "aluminium, in space group 225"}, "method": {"name": "r²SCAN without spin–orbit coupling, with a core electron lifted to the Fermi level on one atom in a supercell of 64 atoms, and the valence electrons relaxed (ΔSCF). Our own script subtracts the reference crystal's result", "program": "VASP 6.6.1", "known_error": "Our only tests on magnets were ten lines of Fe, Co, Ni, NiO, Co₃Sn₂S₂, CuBi₂O₄ and VN (to which r²SCAN gives moments), of which divalent Cu's lay 1.5 eV below the measured one, and the others from 0.7 below to 0.4 above, while in ionic oxides without moments most lines were about 1 eV too high."}, "notes": ["The spins were started in the crystal's antiferromagnetic order. The reference, aluminium, is calculated with no moments allowed, so any shift includes what the moments themselves do.", "A positive shift is a higher binding energy than the reference's. The initial-state part is from the level's depth in the ground state, and the screening part is positive where the hole is screened less well than in the reference. Satellites, vibrations and surfaces are left out.", "The level's depth is from the crystal's own cell, and the screening part from two runs of the supercell with the same settings, with the hole and without. There the hole's atom is a species of its own, and the others may have softer PAW files.", "The reference was calculated at its measured structure.", "The remaining notes are on the crystal's structure and ground state.", "r²SCAN can give a metal moments that are too large, or that the real one lacks, and can choose the wrong order."], "values": {"binding_energy_from_the_fermi_level_eV": 71.44, "binding_energy_shift_eV": -1.26, "initial_state_part_eV": -1.46, "screening_part_eV": 0.2, "counted_from": "the Fermi level", "reference_counted_from": "the Fermi level"}, "structure": {"cell": {"a": 4.723, "b": 6.218, "c": 9.686}, "sites": [["Ti", "2a", 0, 0, 0], ["Ti", "2b", 0.5, 0, 0.2595], ["Ti", "4d", 0, 0.2386, 0.719], ["Ti", "4e", 0.5, 0.2227, 0.5352], ["Al", "2a", 0, 0, 0.458], ["Bi", "2b", 0.5, 0, 0.8011]], "relaxed_in": "r²SCAN", "starting_structure": "a calculated one from the Alexandria database"}, "ground_state": {"method": "r²SCAN", "program": "our DFT code", "energy_above_hull_meV_per_atom": 33, "magnetic_order": "antiferromagnetic"}, "run_times": {"this_property": ["VASP, r²SCAN ground state with its core levels, 2 runs: 12 s (1 atom, 23×23×23 k-mesh) and 1.9 h (16 atoms, 320 k-points, spin-polarised) on 16 vCPUs.", "VASP, r²SCAN ΔSCF core-level binding energy from a ground state and a core-hole run, 2 runs: 77 s (27 atoms, 4×4×4 k-mesh) and 37 min (64 atoms, 3×3×3 k-mesh, spin-polarised) on 16 vCPUs.", "Together these used 41 vCPU-hours.", "Its runs, timed or not, include those on its reference."]}}